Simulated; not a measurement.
{"formula": "RhSbS", "space_group": "P2_13", "property": "band gap", "method": {"name": "HSE06, without phonons or spin–orbit coupling, but for the values that name the coupling", "program": "our DFT code", "known_error": "In our tests on 13 compounds of Ru, Rh or Os without moments, to which it gave under 2.3 eV, HSE06's gap was always wider than the measured one, by 0.35 eV on average."}, "notes": ["HSE06's band edges were sought on its k-mesh, at points where the ground state's bands lie at or near their edges, and where its own levels pointed to a narrower gap. So a place that symmetry doesn't fix is usually taken from those bands, and is only rough.", "The change that spin–orbit coupling makes to the gap is from HSE06 made self-consistent with it.", "Coordinates of k are in the reciprocal axes of the conventional cell."], "caution": "The crystal's structure or ground state is in some doubt; see the notes after the results.", "values": {"band_gap_eV": 1.5, "gap_type": "indirect", "valence_top_at": "near k = (0.38, 0.35, 0)", "conduction_bottom_at": "near k = (0.2, 0, 0)", "least_direct_gap_eV": 1.82, "least_direct_gap_at": "near k = (0.32, 0.28, 0.01)", "band_gap_with_spin_orbit_eV": 1.44, "least_direct_gap_with_spin_orbit_eV": 1.75}, "structure": {"cell": {"a": 6.07}, "sites": [["Rh", "4a", 0.261, 0.261, 0.261], ["Sb", "4a", 0.6296, 0.6296, 0.6296], ["S", "4a", 0.8674, 0.8674, 0.8674]], "relaxed_in": "r²SCAN", "starting_structure": "a calculated one from the Materials Project"}, "ground_state": {"method": "r²SCAN", "program": "our DFT code", "energy_above_hull_meV_per_atom": 0, "band_gap_eV": 1.1, "band_gap_with_spin_orbit_eV": 1.04, "magnetic_order": "none"}, "notes_on_the_results": {"notes": ["The remaining notes are on the crystal's structure and ground state.", "Only estimates put some other structures of this formula higher, so one may still be lower. They rest partly on a stored DFT result in VASP's r²SCAN+D3, shifted by a fit to the scale of our DFT code's r²SCAN, and partly on a structure that a learned potential relaxed, and DFT didn't."]}, "run_times": {"this_property": ["Our DFT code, HSE06 single point with band energies, 3 runs (12 atoms): from 42 s (3×3×3 k-mesh, bands at 3 k-points) to 86 s (5×5×5 k-mesh, bands at 3 k-points) on 16 vCPUs (AMD EPYC), summing to 3.0 min.", "Our DFT code, HSE06+SOC single point with band energies (12 atoms, 3×3×3 k-mesh, bands at 3 k-points): 2.5 min on 16 vCPUs (AMD EPYC).", "Together these used 89 vCPU-minutes."]}}